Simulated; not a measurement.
{"formula": "Tl2AgCo3F12", "space_group": "R-3m", "property": "electric field gradients and quadrupole couplings", "method": {"name": "r²SCAN+U (U = 2.3 eV on Co)", "program": "dft", "known_error": "In our tests on 74 crystals, none a known magnet or with a U, 83 quadrupole couplings lay typically 10% from the measured ones, but small ones can be far off, and in four salts with nearly degenerate d orbitals Fe's Mössbauer splittings were mostly 1.6 to 3 times too large."}, "notes": ["The gradients are for atoms at rest. Vzz is the tensor's principal value of largest size. A coupling is the size of eQVzz/h, for the isotope's tabulated quadrupole moment Q (Stone, IAEA, INDC(NDS)-0833, 2021). A site's number counts its element's sites in the structure's order.", "Spin–orbit coupling is left out, which can move the gradients at and beside Tl. In our tests it moved some heavy elements' by next to nothing, and Bi's in Bi₂Se₃ by over half.", "We haven't compared a gradient at Tl with measurement, so the known error doesn't cover it.", "The remaining notes are on the crystal's structure and ground state.", "In our tests on five chlorides and bromides, the gap in r²SCAN with a U was up to 1.5 eV too narrow. We have tested no fluoride, whose gap may be several eV too narrow.", "With spin–orbit coupling a gap in r²SCAN+U is usually too narrow, so it needn't be nearer the real one than the gap without.", "r²SCAN+U can choose the wrong magnetic order, or give one to a crystal that really has none."], "caution": "The crystal's structure or ground state is in some doubt; see the notes after the results.", "values": {"sites": {"Tl": {"Vzz_1e21_V_per_m2": -5.51, "asymmetry": 0.05}, "Ag": {"Vzz_1e21_V_per_m2": 5.85, "asymmetry": 0.01}, "Co": {"Vzz_1e21_V_per_m2": 15.9, "asymmetry": 0.06, "Vzz_axis": "towards a neighbouring F", "isotope": "59Co", "quadrupole_coupling_size_MHz": 162, "highest_NQR_line_MHz": 34.6}, "F1": {"Vzz_1e21_V_per_m2": 11.0, "asymmetry": 0.12}, "F2": {"Vzz_1e21_V_per_m2": 7.3, "asymmetry": 0.6}}}, "structure": {"cell": {"a": 7.444, "c": 16.618}, "sites": [["Tl", "6c", 0, 0, 0.3863], ["Ag", "3a", 0, 0, 0], ["Co", "9d", 0.5, 0, 0.5], ["F", "18h", 0.1279, 0.8721, 0.1561], ["F", "18h", 0.1531, 0.8469, 0.7233]], "relaxed_in": "r²SCAN+U (U = 2.3 eV on Co)", "starting_structure": "a calculated one from the Alexandria database"}, "ground_state": {"method": "r²SCAN+U", "program": "dft", "energy_above_hull_meV_per_atom": 61, "magnetic_order": "ferrimagnetic", "kind_of_order_is_decided_in_this_method": false}, "notes_on_the_results": {"notes": ["Among the atoms of Co, Vzz lies along 3 different directions.", "By Löwdin's projections, Co's d orbitals hold 6.72 electrons, and dxy + dx²−y² − (dxz + dyz)/2 − dz² is +0.73, with z along the axis of Vzz. These counts move charge from anions to cations, so they compare only between sites with like neighbours, and to about 0.03 electron. A positive imbalance makes Vzz more positive, but uneven p orbitals, which aren't counted, often outweigh it.", "The gradients are those of the magnetic state, whose order, uneven filling of the orbitals or slight distortion can give a site a gradient or an asymmetry that the structure's symmetry forbids. Where it makes a site's atoms differ, the largest is given. Vzz runs from +9.6 to +11.0 at F1. An NQR line leaves out the hyperfine field of that order, which would split it.", "The remaining notes are on the crystal's structure and ground state.", "The magnetic order is undecided, since the lowest states are too close to rank with confidence.", "The gap depends on the order: in r²SCAN+U and on the same k-points, another state, with opposed spins and no net moment, has a gap that is 0.11 eV wider.", "In its magnetic order, a distortion shifts atoms by up to 0.03 Å, which is averaged out in the structure that is given.", "The electrons with a U may settle in several states, and this is the lowest that a search found in this cell."]}, "run_times": {"this_property": ["r²SCAN+U single point with electric field gradients (18 atoms, 6×6×6 k-mesh, spin-polarised): 68 s on 16 vCPUs (Intel Xeon).", "r²SCAN+U single point (18 atoms, 6×6×6 k-mesh, spin-polarised): 81 s on 16 vCPUs (Intel Xeon).", "Together these used 40 vCPU-minutes."]}}